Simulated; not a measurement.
{"material": "amorphous SiO₂/largely crystalline HfO₂ with an oxide layer of 75% Na and 25% Ga", "family": "dipole layers between amorphous silica and largely crystalline hafnia", "design": {"dopant": "Ga", "codopant": "Na", "share": 75}, "added_cations_1e14_per_cm2": {"Ga": 1.81, "Na": 5.44}, "method": "Learned potentials made this structure. NEP89 quenched the two films, and PET-MAD relaxed them, and then, with every mass set to 25 u, melted the middle of the stack at 5000 K, held it at 3200 K for 4.5 ps, cooled it to 1400 K in 9 ps and then to 100 K, and relaxed it. r²SCAN at 500 eV (PAW, Γ point, dipole correction) then relaxed it for up to 12 steps, towards 0.12 eV/Å. Atoms tagged 0 stayed where the potentials put them, and those tagged 2 moved as one body. The undoped stacks' and crystalline oxides' values were calculated beforehand in the DFT code, with the same PAW files. A threshold shift is the vacuum step of a blank, which is the same stack with a layer of HfO₂, less this stack's.", "check_against_measurements": "This method missed its check: for six elements, differences between mean shifts were 0.32 V off, where 0.25 was allowed and predicting no change gives 0.44. That supports a large change's direction, and not its size. The other quantities are unchecked. No measured shift was compared for Ga. No measured shift was compared for Na.", "limits": "There is no silicon channel, gate metal or fixed charge, and the layer was put at the interface by hand. The potentials have no explicit long-range electrostatics. PET-MAD's energies favour large dipoles more than r²SCAN's do, so it probably exaggerates differences between layers. The slab's free faces can set its gap. The melt's height is fixed by an assumed volume for each oxide, which the added thickness mostly repeats.", "note": "This is one small glass. Its step scatters from glass to glass by 0.6 to 1.2 V, depending on the layer, so only the mean of many is a prediction. A state's shares are as the DFT code divides it among the atoms, and another division would give other shares.", "zero_of_the_shifts": "The blank only adds HfO₂ to HfO₂, which should shift nothing, yet its vacuum step lies 0.26 ± 0.05 V from that of the stack with no layer, for an unknown cause. So the zero of these shifts is unsure by about that much, and those from the blank were mostly more negative than the measured ones.", "threshold_shift_of_all_cells_V": {"mean": -1.174, "standard_error": 0.081, "cells": 125, "mean_from_the_stack_with_no_layer": -0.91}, "r2SCAN": {"vacuum_step_hafnia_less_silica_eV": -1.298, "slab_gap_eV": 3.7, "highest_filled_state_shares": {"O": 0.93, "Si": 0.04, "Hf": 0.0, "Na": 0.02, "Ga": 0.0}, "lowest_empty_state_shares": {"O": 0.39, "Si": 0.0, "Hf": 0.61, "Na": 0.0, "Ga": 0.0}, "threshold_shift_V": -0.32, "largest_force_left_eV_per_angstrom": 0.111, "dopants": {"Ga": {"effective_coordination_number": 4.03, "oxygen_bond_angstrom": 1.86, "share_of_its_oxygens_on_Si": 0.22, "share_of_its_oxygens_on_Hf": 0.78}, "Na": {"effective_coordination_number": 3.86, "oxygen_bond_angstrom": 2.416, "share_of_its_oxygens_on_Si": 0.85, "share_of_its_oxygens_on_Hf": 0.4}}, "Si_O_Si_bridges": 40, "oxygens_on_one_Si": 16, "O_O_bonds": 0}, "structure_from_the_learned_potentials": {"cell_angstrom": [10.5, 10.5, 28.0], "elements": "O O O O Si O Si O O O O O Si O O Si Si Si O Si Si O O O Si O Si O O Si O O O Si O O O O O Si Si O O Si O O O O O Si Si O O O O O O Si Si O Si O O O Si Si O O Si O O Si O O Hf Hf O O O O O O O O O Hf Hf O Hf O Hf Hf Hf Hf O O Hf O Hf O O O O O O O O Hf Hf O Hf Hf Hf O O O Hf O O O O O O Hf O Hf O O O O O O Hf Hf O O O Hf O O O O Hf Hf Na O O O Na Na Na O O O Ga Na Na Ga", "tags": "10110000110111101011100100001110110111110001000101110100000011100101001011211212112221121211122221221211121222221122222121121111121221211112221211111111111111", "positions_angstrom": [[3.351, 8.218, 10.206], [8.443, 6.073, 7.721], [6.936, 5.155, 12.484], [5.126, 10.016, 11.779], [9.724, 2.888, 8.202], [2.887, 0.908, 7.907], [4.263, 3.494, 6.875], [10.034, 6.24, 5.711], [0.895, 9.321, 9.912], [4.311, 1.141, 15.211], [4.219, 4.968, 6.208], [10.118, 6.469, 10.122], [3.49, 1.785, 9.15], [5.061, 5.988, 10.344], [0.777, 4.904, 11.986], [7.697, 0.242, 5.732], [1.53, 4.107, 13.232], [8.454, 5.959, 6.088], [6.875, 1.488, 11.389], [0.346, 2.92, 15.602], [7.458, 5.943, 13.908], [3.634, 6.554, 8.07], [2.22, 6.694, 5.905], [2.385, 1.94, 10.299], [1.938, 1.7, 6.82], [7.77, 4.581, 5.498], [6.352, 8.117, 5.992], [4.83, 7.526, 5.847], [6.707, 7.572, 11.528], [5.935, 0.391, 10.724], [7.691, 5.393, 10.044], [3.028, 2.708, 6.119], [8.92, 8.835, 8.951], [9.075, 5.629, 9.169], [8.655, 2.882, 7.015], [9.055, 2.069, 9.377], [7.873, 0.38, 17.85], [2.417, 5.196, 14.057], [2.274, 2.682, 12.719], [1.653, 1.433, 11.689], [7.491, 9.409, 8.375], [9.236, 10.458, 5.288], [0.541, 7.594, 7.806], [2.062, 8.901, 11.01], [6.641, 9.567, 5.26], [3.904, 3.24, 8.467], [10.012, 4.357, 8.837], [6.783, 9.932, 9.702], [6.643, 8.289, 7.574], [3.665, 6.658, 9.709], [6.577, 6.038, 11.094], [2.274, 10.324, 11.815], [7.672, 0.173, 7.366], [1.314, 7.616, 11.718], [0.144, 10.117, 7.573], [0.609, 8.67, 5.405], [5.844, 3.1, 6.704], [0.024, 8.908, 8.654], [0.727, 7.261, 6.206], [7.322, 1.73, 5.18], [0.996, 6.181, 11.001], [0.252, 3.639, 14.158], [2.344, 5.812, 10.156], [1.306, 0.767, 5.648], [0.179, 10.134, 5.943], [4.835, 10.122, 15.362], [0.671, 2.4, 7.621], [0.077, 3.993, 16.858], [3.73, 6.478, 6.472], [7.495, 7.1, 5.446], [4.876, 1.178, 9.704], [7.357, 3.101, 6.086], [4.928, 5.209, 19.254], [2.941, 0.121, 17.493], [7.271, 7.015, 22.392], [6.037, 3.632, 18.592], [9.712, 6.956, 16.884], [8.419, 1.765, 22.82], [0.817, 7.98, 14.323], [8.745, 3.516, 21.007], [8.725, 9.053, 15.575], [9.97, 8.482, 19.18], [3.168, 5.261, 22.817], [0.771, 3.512, 20.814], [0.732, 8.764, 22.772], [1.333, 0.243, 18.753], [5.495, 8.368, 12.937], [8.42, 8.763, 22.82], [8.934, 9.076, 17.543], [6.019, 3.517, 20.807], [3.464, 8.603, 17.428], [3.472, 2.004, 16.881], [0.856, 7.018, 18.502], [7.271, 3.515, 22.393], [3.174, 8.768, 22.816], [5.978, 8.766, 22.761], [4.61, 8.767, 21.287], [8.852, 6.696, 13.632], [9.862, 8.765, 21.298], [3.174, 1.765, 22.816], [4.785, 7.106, 17.125], [3.49, 3.515, 20.999], [7.239, 8.522, 18.532], [3.635, 8.986, 15.341], [9.938, 5.273, 19.046], [3.495, 7.016, 21.007], [5.25, 1.708, 18.998], [4.61, 1.767, 21.286], [7.274, 0.014, 22.393], [0.73, 1.766, 22.775], [9.862, 1.766, 21.299], [2.024, 3.514, 22.397], [6.13, 10.342, 18.689], [1.996, 8.719, 18.869], [8.743, 7.018, 21.002], [5.974, 5.266, 22.764], [2.024, 7.015, 22.398], [6.021, 7.014, 20.805], [0.773, 7.018, 20.813], [7.12, 5.54, 18.054], [3.494, 0.018, 21.0], [7.767, 5.036, 15.275], [2.247, 2.212, 18.587], [2.029, 0.014, 22.398], [5.992, 9.825, 14.3], [5.897, 6.971, 18.7], [10.202, 1.899, 19.125], [4.84, 3.474, 17.026], [7.942, 3.216, 17.803], [0.726, 5.269, 22.765], [6.202, 6.899, 14.253], [8.416, 5.268, 22.816], [4.608, 5.264, 21.289], [2.5, 7.214, 14.602], [5.978, 1.768, 22.76], [4.748, 8.798, 19.181], [2.065, 7.282, 16.71], [1.001, 3.803, 18.781], [10.457, 10.446, 17.434], [8.747, 0.015, 21.007], [0.772, 0.014, 20.818], [6.022, 0.014, 20.807], [8.756, 5.064, 17.083], [9.858, 5.268, 21.292], [4.618, 1.624, 12.997], [1.873, 2.47, 15.844], [0.102, 1.414, 11.848], [3.711, 7.661, 13.065], [6.842, 2.582, 9.25], [9.086, 0.293, 10.694], [5.325, 5.37, 15.802], [9.602, 1.91, 15.813], [2.043, 5.41, 18.767], [5.348, 9.964, 16.902], [9.668, 7.672, 14.919], [9.043, 3.025, 11.523], [8.196, 0.433, 14.578], [9.099, 1.722, 17.618]]}, "structure_after_r2SCAN": {"cell_angstrom": [10.5, 10.5, 28.0], "elements": "O O O O Si O Si O O O O O Si O O Si Si Si O Si Si O O O Si O Si O O Si O O O Si O O O O O Si Si O O Si O O O O O Si Si O O O O O O Si Si O Si O O O Si Si O O Si O O Si O O Hf Hf O O O O O O O O O Hf Hf O Hf O Hf Hf Hf Hf O O Hf O Hf O O O O O O O O Hf Hf O Hf Hf Hf O O O Hf O O O O O O Hf O Hf O O O O O O Hf Hf O O O Hf O O O O Hf Hf Na O O O Na Na Na O O O Ga Na Na Ga", "tags": "10110000110111101011100100001110110111110001000101110100000011100101001011211212112221121211122221221211121222221122222121121111121221211112221211111111111111", "positions_angstrom": [[3.295, 8.095, 10.24], [8.443, 6.073, 7.721], [6.625, 4.904, 12.317], [5.016, 9.868, 11.653], [9.724, 2.888, 8.202], [2.887, 0.908, 7.907], [4.263, 3.494, 6.875], [10.034, 6.24, 5.711], [0.896, 9.266, 9.92], [3.811, 0.952, 15.041], [4.219, 4.968, 6.208], [9.971, 6.435, 10.141], [3.509, 1.771, 9.15], [4.896, 5.796, 10.277], [0.653, 4.764, 11.872], [7.697, 0.242, 5.732], [1.305, 3.939, 13.153], [8.454, 5.959, 6.088], [6.833, 1.32, 11.536], [-0.138, 2.699, 15.362], [7.129, 5.651, 13.743], [3.634, 6.554, 8.07], [2.22, 6.694, 5.905], [2.424, 1.823, 10.328], [1.938, 1.7, 6.82], [7.77, 4.581, 5.498], [6.352, 8.117, 5.992], [4.83, 7.526, 5.847], [6.545, 7.394, 11.419], [5.894, 0.312, 10.728], [7.575, 5.247, 9.956], [3.028, 2.708, 6.119], [8.92, 8.843, 8.946], [8.995, 5.568, 9.162], [8.655, 2.882, 7.015], [9.031, 2.094, 9.387], [7.286, 0.144, 17.553], [2.123, 5.025, 14.037], [2.139, 2.562, 12.708], [1.603, 1.294, 11.665], [7.491, 9.409, 8.375], [9.236, 10.458, 5.288], [0.541, 7.594, 7.806], [2.008, 8.784, 11.036], [6.641, 9.567, 5.26], [3.904, 3.24, 8.467], [10.012, 4.357, 8.837], [6.786, 9.915, 9.702], [6.643, 8.289, 7.574], [3.548, 6.554, 9.681], [6.409, 5.868, 10.976], [2.226, 10.199, 11.855], [7.672, 0.173, 7.366], [1.217, 7.491, 11.684], [0.144, 10.117, 7.573], [0.609, 8.67, 5.405], [5.844, 3.1, 6.704], [0.024, 8.908, 8.654], [0.727, 7.261, 6.206], [7.322, 1.73, 5.18], [0.871, 6.079, 10.935], [-0.077, 3.445, 13.922], [2.192, 5.733, 10.046], [1.306, 0.767, 5.648], [0.179, 10.134, 5.943], [4.277, 9.919, 15.178], [0.671, 2.4, 7.621], [-0.46, 3.76, 16.609], [3.73, 6.478, 6.472], [7.495, 7.1, 5.446], [4.92, 1.21, 9.706], [7.357, 3.101, 6.086], [4.345, 4.968, 18.994], [2.314, -0.113, 17.268], [6.661, 6.766, 22.134], [5.474, 3.404, 18.329], [9.184, 6.715, 16.658], [7.809, 1.517, 22.562], [0.376, 7.795, 14.115], [8.135, 3.268, 20.749], [8.222, 8.801, 15.274], [9.376, 8.266, 18.912], [2.558, 5.013, 22.56], [0.161, 3.264, 20.556], [0.122, 8.516, 22.515], [0.717, -0.002, 18.505], [5.239, 8.164, 12.797], [7.81, 8.515, 22.562], [8.35, 8.83, 17.252], [5.41, 3.269, 20.55], [2.885, 8.405, 17.237], [2.963, 1.76, 16.736], [0.289, 6.787, 18.267], [6.661, 3.267, 22.136], [2.564, 8.52, 22.559], [5.368, 8.518, 22.504], [4.0, 8.519, 21.029], [8.573, 6.306, 13.484], [9.252, 8.517, 21.04], [2.564, 1.517, 22.558], [4.206, 6.892, 16.84], [2.88, 3.267, 20.741], [6.656, 8.274, 18.242], [3.032, 8.848, 15.155], [9.343, 5.014, 18.805], [2.885, 6.767, 20.749], [4.638, 1.466, 18.704], [4.0, 1.519, 21.029], [6.664, -0.235, 22.136], [0.12, 1.518, 22.517], [9.252, 1.518, 21.041], [1.414, 3.265, 22.139], [5.589, 10.095, 18.456], [1.412, 8.486, 18.672], [8.133, 6.77, 20.744], [5.364, 5.018, 22.506], [1.414, 6.767, 22.14], [5.411, 6.765, 20.548], [0.163, 6.77, 20.555], [6.522, 5.29, 17.769], [2.884, -0.23, 20.742], [7.309, 4.686, 15.067], [1.684, 1.964, 18.42], [1.419, -0.234, 22.141], [5.503, 9.6, 14.208], [5.301, 6.719, 18.421], [9.605, 1.651, 18.858], [4.303, 3.268, 16.768], [7.392, 2.957, 17.554], [0.116, 5.021, 22.508], [5.946, 6.696, 14.08], [7.806, 5.02, 22.559], [3.998, 5.016, 21.031], [2.073, 7.078, 14.439], [5.368, 1.52, 22.503], [4.173, 8.545, 18.942], [1.502, 7.074, 16.506], [0.434, 3.543, 18.539], [9.856, 10.224, 17.161], [8.137, -0.233, 20.75], [0.162, -0.234, 20.56], [5.412, -0.234, 20.549], [8.211, 4.803, 16.894], [9.248, 5.02, 21.035], [4.483, 1.513, 12.935], [1.36, 2.224, 15.702], [0.053, 1.263, 11.765], [3.462, 7.48, 12.989], [6.839, 2.681, 9.419], [8.988, 0.276, 10.639], [4.765, 5.144, 15.483], [9.093, 1.704, 15.504], [1.448, 5.162, 18.55], [4.721, 9.736, 16.732], [9.25, 7.422, 14.73], [9.093, 2.956, 11.612], [7.734, 0.214, 14.19], [8.547, 1.466, 17.308]]}, "run_times": ["melt and quench of 2 cells with the learned potential PET-MAD, 64 runs (158 atoms): 2,685 to 6,241 s each on 4 vCPUs (AMD EPYC, Intel Xeon).", "r²SCAN relaxation, 125 runs (158 atoms): 138 to 780 s each on 16 vCPUs (AMD EPYC, Intel Xeon).", "HSE06 single point, 4 runs (158 atoms): 514 to 1,085 s each on 16 vCPUs (AMD EPYC, Intel Xeon)."]}